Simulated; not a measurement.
{"formula": "Y2Cu", "space_group": "Pnma", "property": "relaxed structure and formation energy", "method": {"name": "r²SCAN", "program": "dft", "known_error": "On alloys and other crystals with few anions or none in our tests, it missed measured formation enthalpies by 0.05 eV per atom and volumes by 1.5% on average. Its competing phases and elements may have used any of our builds. Put on one zero, their energies agreed within 0.13 meV per atom in nine of ten, but about one magnetic run in fifty ended in another state."}, "notes": ["A learned potential took the relaxation's first steps, and DFT finished it. No distortion of lower symmetry was looked for, except any that an order of spins or orbitals brings, so the crystal may be unstable against one.", "The hull is built from a list of measured and predicted phases of these elements, in the same method. Most of those were relaxed by a learned potential and then loosely by DFT, which in a few left the potential's cell as it was.", "In our tests the cohesive energies of 22 transition metals missed by 0.4 eV per atom on average, and a compound carries its elements' errors in proportion.", "The states at the Fermi level are averaged over about 0.1 eV.", "A label such as Y1 counts that element's sites, in the structure's order.", "The formation energy is relative to hcp Y (ferromagnetic in r²SCAN, unlike the real metal; the moments lower that metal by about 40 meV per Y atom) and fcc Cu.", "Our list of phases has no other structure of this formula, so none was compared."], "structure": {"cell": {"a": 6.931, "b": 4.95, "c": 8.67}, "sites": [["Y", "4c", 0.0148, 0.25, 0.1708], ["Y", "4c", 0.14, 0.25, 0.5885], ["Cu", "4c", 0.2417, 0.25, 0.9035]], "relaxed_in": "r²SCAN", "before_relaxation": {"source": "a calculated one from the Alexandria database", "space_group": "Pnma", "cell": {"a": 6.937, "b": 4.936, "c": 8.746}, "sites": [["Y", "4c", 0.0157, 0.25, 0.1731], ["Y", "4c", 0.1423, 0.25, 0.5853], ["Cu", "4c", 0.2399, 0.25, 0.9005]]}}, "values": {"formation_energy_eV_per_atom": -0.159, "energy_above_hull_meV_per_atom": 3, "cohesive_energy_eV_per_atom": 4.2, "band_gap_eV": 0.0, "states_at_fermi_level_per_eV_per_atom": 0.8, "unenhanced_sommerfeld_coefficient_mJ_per_K2_per_mol_of_atoms": 1.89, "density_g_per_cm3": 5.39, "volume_Å3_per_atom": 24.79, "magnetic_order": "none", "dimensions_of_bonding": 3, "is_polar": false, "nearest_neighbours_Å": {"Y–Cu": 2.76}, "neighbours": {"Y1": "5 Cu (1 at 2.80, 2 at 3.11 and 2 at 3.61 Å) and 5 Y (2 at 3.41, 1 at 3.44 and 2 at 3.52 Å)", "Y2": "4 Cu (1 at 2.76, 1 at 2.82 and 2 at 3.06 Å) and 7 Y at 3.41 to 3.52 Å", "Cu": "9 Y (7 at 2.76 to 3.11 and 2 at 3.61 Å)"}, "lowest_mixture_of_other_formulas": [{"formula": "YCu", "space_group": "Pnma", "share_of_atoms": 0.667, "formation_energy_eV_per_atom": -0.242, "structure_is_from": "the Materials Project"}, {"formula": "Y", "share_of_atoms": 0.333}], "energy_above_that_mixture_meV_per_atom": 3}, "notes_on_the_results": {"notes": ["The relaxed crystal is itself among the listed phases, one built by analogy with a form of Y₂Au.", "No lower state came from starting with parallel or opposed spins."]}, "run_times": {"relaxation_and_ground_state": ["The learned potential PET-MAD, first guess at the structure, which DFT may not use (12 atoms): 11 s on 4 vCPUs (AMD EPYC).", "r²SCAN single point, 14 runs (12 atoms): from 14 s (120 k-points, light settings) to 63 s (120 k-points, spin-polarised, light settings) on 4 vCPUs (AMD EPYC), summing to 8.6 min.", "r²SCAN single point, 2 runs (12 atoms, 120 k-points, spin-polarised, light settings): 9 to 11 s each on 16 vCPUs (AMD EPYC).", "r²SCAN relaxation (12 atoms, 144 k-points, 6 steps): 13 s on 16 vCPUs (AMD EPYC).", "r²SCAN single point with band energies (12 atoms, 144 k-points, bands at 162 k-points): 15 s on 16 vCPUs (AMD EPYC).", "Together these used 48 vCPU-minutes."]}}